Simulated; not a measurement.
{"material": "amorphous Ti₀.₇Ta₀.₃O₂.₁₅ on 4H-SiC", "family": "amorphous insulators on GaN and silicon carbide", "design": {"channel": "4H-SiC", "host": "Ti", "guest": "Ta", "share": 0.3, "nitrogen": 0}, "what": "one periodic stack of amorphous Ti₀.₇Ta₀.₃O₂.₁₅ and 4H-SiC(0001), with two interfaces", "formula": "Ta10Ti23C120H24O83Si120", "method": "Quenched from the melt with the learned potential PET-MAD, and partly relaxed in r²SCAN with the channel's inner planes held. The barriers use this stack's line-up, HSE06 edges for the channel, and dielectric-dependent PBE0 edges for the vibrating glass. The channel is two mirrored halves, whose backs are capped with hydrogen and face each other across a gap.", "check_against_measurements": {"summary": "Barriers for holes were compared with 18 photoemission values from three groups, mostly of simple oxides on GaN. A change of insulator within one group's values was 0.63 eV off, against 1.03 eV for predicting no change, but among the metal oxides alone it was hardly better than predicting no change. Barriers for electrons failed the same check (1.6 eV off, no better than no change), and oxynitrides, the interface's own dipole and the other properties are unchecked.", "properties": {"barrier for holes": {"bar": "missed, with an error in a change of 0.63 eV, where 0.5 was allowed and predicting no change gives 1.03", "least_change_taken_as_resolved": "0.65 eV"}}, "failed": {"barrier for electrons": "an error in a change of 1.63 eV, against a bar of 0.50 and 1.60 for predicting no change"}}, "known_limit": "Against 12 measured cases on GaN and SiC, ten of this method's conduction edges were within about 0.8 eV, as often high as low. MgO's was about 3 eV too low, and that of an oxide of Al and Ti 1.5 eV too high. So a change in the barrier for electrons between insulators was no better than predicting none.", "caveats": ["By our own rule, a cell is partly crystallised if its cations' strongest Bragg peak is over half a perfect crystal's. Glassy ones have 0.15 to 0.4 of it, and some lie between.", "The hybrid's gaps of these glasses can miss those of real films by about 2 eV either way. Silica's is 9.9 eV against a measured 8.9 (Afanas'ev and Stesmans, 2000), and MgO's barriers on GaN are 2.3 eV for holes and 0.1 for electrons, against a measured 1.2 and 2.8 (Supardan and colleagues, 2019)."], "quench_ps": 13.8, "partly_crystallised": false, "strongest_bragg_peak_of_the_cations": 0.339, "barriers_ev": {"electrons": -0.324, "holes": 2.063}, "r2scan_gap_at_one_k_point_ev": 1.744, "largest_force_left_ev_angstrom": 0.062, "structure_from_learned_potential": {"lattice_angstrom": [[9.228, 5.328, 0.0], [-9.228, 5.328, 0.0], [0.0, 0.0, 45.444]], "sites_fractional": [["Si", 0.9973, 0.5026, 0.6027], ["Si", 0.164, 0.8334, 0.6018], ["Si", 0.9978, 0.0006, 0.6025], ["Si", 0.1591, 0.3356, 0.6037], ["Si", 0.3287, 0.6695, 0.6041], ["Si", 0.3256, 0.1641, 0.6045], ["Si", 0.4987, 0.5012, 0.6033], ["Si", 0.6644, 0.8312, 0.6032], ["Si", 0.4951, 0.9987, 0.603], ["Si", 0.6642, 0.3338, 0.6065], ["Si", 0.8322, 0.6687, 0.6004], ["Si", 0.8241, 0.162, 0.6037], ["C", 0.1638, 0.667, 0.5885], ["C", 0.3305, 0.0006, 0.5891], ["C", 0.1635, 0.1705, 0.5896], ["C", 0.3303, 0.5015, 0.5908], ["C", 0.4978, 0.8328, 0.5896], ["C", 0.4966, 0.3319, 0.5913], ["C", 0.6637, 0.6662, 0.5883], ["C", 0.8299, 0.9987, 0.5894], ["C", 0.661, 0.1671, 0.59], ["C", 0.8293, 0.4984, 0.5895], ["C", 0.9995, 0.8351, 0.588], ["C", 0.9924, 0.3322, 0.5897], ["Si", 0.1663, 0.6667, 0.5474], ["Si", 0.3331, 0.0004, 0.5477], ["Si", 0.1664, 0.1678, 0.548], ["Si", 0.3328, 0.5003, 0.5483], ["Si", 0.4996, 0.8332, 0.5479], ["Si", 0.4996, 0.3327, 0.5487], ["Si", 0.6659, 0.6666, 0.5473], ["Si", 0.8326, 0.9998, 0.5479], ["Si", 0.6655, 0.1672, 0.5482], ["Si", 0.8322, 0.4988, 0.5479], ["Si", 0.0002, 0.8338, 0.5471], ["Si", 0.9984, 0.3328, 0.548], ["C", 0.1667, 0.5, 0.5339], ["C", 0.3333, 0.8333, 0.5339], ["C", 0.1667, 1.0, 0.5339], ["C", 0.3333, 0.3333, 0.5339], ["C", 0.5, 0.6667, 0.5339], ["C", 0.5, 0.1667, 0.5339], ["C", 0.6667, 0.5, 0.5339], ["C", 0.8333, 0.8333, 0.5339], ["C", 0.6667, 1.0, 0.5339], ["C", 0.8333, 0.3333, 0.5339], ["C", 0.0, 0.6667, 0.5339], ["C", 0.0, 0.1667, 0.5339], ["Si", 0.1667, 0.5, 0.4922], ["Si", 0.3333, 0.8333, 0.4922], ["Si", 0.1667, 1.0, 0.4922], ["Si", 0.3333, 0.3333, 0.4922], ["Si", 0.5, 0.6667, 0.4922], ["Si", 0.5, 0.1667, 0.4922], ["Si", 0.6667, 0.5, 0.4922], ["Si", 0.8333, 0.8333, 0.4922], ["Si", 0.6667, 1.0, 0.4922], ["Si", 0.8333, 0.3333, 0.4922], ["Si", 0.0, 0.6667, 0.4922], ["Si", 0.0, 0.1667, 0.4922], ["C", 0.1667, 0.6667, 0.4783], ["C", 0.3333, 0.0, 0.4783], ["C", 0.1667, 0.1667, 0.4783], ["C", 0.3333, 0.5, 0.4783], ["C", 0.5, 0.8333, 0.4783], ["C", 0.5, 0.3333, 0.4783], ["C", 0.6667, 0.6667, 0.4783], ["C", 0.8333, 0.0, 0.4783], ["C", 0.6667, 0.1667, 0.4783], ["C", 0.8333, 0.5, 0.4783], ["C", 0.0, 0.8333, 0.4783], ["C", 0.0, 0.3333, 0.4783], ["Si", 0.1667, 0.6667, 0.4368], ["Si", 0.3333, 0.0, 0.4368], ["Si", 0.1667, 0.1667, 0.4368], ["Si", 0.3333, 0.5, 0.4368], ["Si", 0.5, 0.8333, 0.4368], ["Si", 0.5, 0.3333, 0.4368], ["Si", 0.6667, 0.6667, 0.4368], ["Si", 0.8333, 0.0, 0.4368], ["Si", 0.6667, 0.1667, 0.4368], ["Si", 0.8333, 0.5, 0.4368], ["Si", 0.0, 0.8333, 0.4368], ["Si", 0.0, 0.3333, 0.4368], ["C", 1.0, 0.5, 0.4231], ["C", 0.1667, 0.8333, 0.4231], ["C", 0.0, 0.0, 0.4231], ["C", 0.1667, 0.3333, 0.4231], ["C", 0.3333, 0.6667, 0.4231], ["C", 0.3333, 0.1667, 0.4231], ["C", 0.5, 0.5, 0.4231], ["C", 0.6667, 0.8333, 0.4231], ["C", 0.5, 1.0, 0.4231], ["C", 0.6667, 0.3333, 0.4231], ["C", 0.8333, 0.6667, 0.4231], ["C", 0.8333, 0.1667, 0.4231], ["Si", 1.0, 0.5, 0.3814], ["Si", 0.1667, 0.8333, 0.3814], ["Si", 0.0, 0.0, 0.3814], ["Si", 0.1667, 0.3333, 0.3814], ["Si", 0.3333, 0.6667, 0.3814], ["Si", 0.3333, 0.1667, 0.3814], ["Si", 0.5, 0.5, 0.3814], ["Si", 0.6667, 0.8333, 0.3814], ["Si", 0.5, 1.0, 0.3814], ["Si", 0.6667, 0.3333, 0.3814], ["Si", 0.8333, 0.6667, 0.3814], ["Si", 0.8333, 0.1667, 0.3814], ["C", 0.1667, 0.6667, 0.3675], ["C", 0.3333, 0.0, 0.3675], ["C", 0.1667, 0.1667, 0.3675], ["C", 0.3333, 0.5, 0.3675], ["C", 0.5, 0.8333, 0.3675], ["C", 0.5, 0.3333, 0.3675], ["C", 0.6667, 0.6667, 0.3675], ["C", 0.8333, 0.0, 0.3675], ["C", 0.6667, 0.1667, 0.3675], ["C", 0.8333, 0.5, 0.3675], ["C", 0.0, 0.8333, 0.3675], ["C", 0.0, 0.3333, 0.3675], ["H", 0.1667, 0.6667, 0.344], ["H", 0.3333, 0.0, 0.344], ["H", 0.1667, 0.1667, 0.344], ["H", 0.3333, 0.5, 0.344], ["H", 0.5, 0.8333, 0.344], ["H", 0.5, 0.3333, 0.344], ["H", 0.6667, 0.6667, 0.344], ["H", 0.8333, 0.0, 0.344], ["H", 0.6667, 0.1667, 0.344], ["H", 0.8333, 0.5, 0.344], ["H", 0.0, 0.8333, 0.344], ["H", 0.0, 0.3333, 0.344], ["Si", 0.9969, 0.5004, 0.9999], ["Si", 0.167, 0.8376, 0.9996], ["Si", 0.0009, 0.0075, 0.0011], ["Si", 0.1672, 0.3371, 0.9998], ["Si", 0.3367, 0.6689, 0.9991], ["Si", 0.3337, 0.1742, 0.9985], ["Si", 0.4982, 0.5028, 0.9997], ["Si", 0.6652, 0.8348, 0.9992], ["Si", 0.498, 0.0021, 0.9987], ["Si", 0.6655, 0.3338, 0.0008], ["Si", 0.8323, 0.6688, 0.0007], ["Si", 0.8357, 0.1707, 0.9998], ["C", 0.1671, 0.669, 0.0121], ["C", 0.3335, 0.005, 0.0126], ["C", 0.1677, 0.1709, 0.0141], ["C", 0.3329, 0.5021, 0.0141], ["C", 0.5001, 0.8374, 0.0134], ["C", 0.5002, 0.3369, 0.0135], ["C", 0.6654, 0.6685, 0.0136], ["C", 0.8319, 0.0024, 0.0134], ["C", 0.6661, 0.1663, 0.0135], ["C", 0.832, 0.5021, 0.0142], ["C", 0.0002, 0.8376, 0.0139], ["C", 0.0007, 0.3362, 0.0141], ["Si", 0.1669, 0.6669, 0.0547], ["Si", 0.3335, 0.0011, 0.0548], ["Si", 0.1672, 0.1675, 0.0554], ["Si", 0.3332, 0.5003, 0.0553], ["Si", 0.5001, 0.8343, 0.055], ["Si", 0.4998, 0.334, 0.0552], ["Si", 0.6661, 0.6667, 0.0552], ["Si", 0.8328, 0.0003, 0.0552], ["Si", 0.6664, 0.166, 0.0552], ["Si", 0.833, 0.5003, 0.0555], ["Si", 0.0002, 0.8342, 0.0554], ["Si", 0.0003, 0.3339, 0.0554], ["C", 0.1667, 0.5, 0.0691], ["C", 0.3333, 0.8333, 0.0691], ["C", 0.1667, 1.0, 0.0691], ["C", 0.3333, 0.3333, 0.0691], ["C", 0.5, 0.6667, 0.0691], ["C", 0.5, 0.1667, 0.0691], ["C", 0.6667, 0.5, 0.0691], ["C", 0.8333, 0.8333, 0.0691], ["C", 0.6667, 1.0, 0.0691], ["C", 0.8333, 0.3333, 0.0691], ["C", 0.0, 0.6667, 0.0691], ["C", 0.0, 0.1667, 0.0691], ["Si", 0.1667, 0.5, 0.1108], ["Si", 0.3333, 0.8333, 0.1108], ["Si", 0.1667, 1.0, 0.1108], ["Si", 0.3333, 0.3333, 0.1108], ["Si", 0.5, 0.6667, 0.1108], ["Si", 0.5, 0.1667, 0.1108], ["Si", 0.6667, 0.5, 0.1108], ["Si", 0.8333, 0.8333, 0.1108], ["Si", 0.6667, 1.0, 0.1108], ["Si", 0.8333, 0.3333, 0.1108], ["Si", 0.0, 0.6667, 0.1108], ["Si", 0.0, 0.1667, 0.1108], ["C", 0.1667, 0.6667, 0.1247], ["C", 0.3333, 0.0, 0.1247], ["C", 0.1667, 0.1667, 0.1247], ["C", 0.3333, 0.5, 0.1247], ["C", 0.5, 0.8333, 0.1247], ["C", 0.5, 0.3333, 0.1247], ["C", 0.6667, 0.6667, 0.1247], ["C", 0.8333, 0.0, 0.1247], ["C", 0.6667, 0.1667, 0.1247], ["C", 0.8333, 0.5, 0.1247], ["C", 0.0, 0.8333, 0.1247], ["C", 0.0, 0.3333, 0.1247], ["Si", 0.1667, 0.6667, 0.1662], ["Si", 0.3333, 0.0, 0.1662], ["Si", 0.1667, 0.1667, 0.1662], ["Si", 0.3333, 0.5, 0.1662], ["Si", 0.5, 0.8333, 0.1662], ["Si", 0.5, 0.3333, 0.1662], ["Si", 0.6667, 0.6667, 0.1662], ["Si", 0.8333, 0.0, 0.1662], ["Si", 0.6667, 0.1667, 0.1662], ["Si", 0.8333, 0.5, 0.1662], ["Si", 0.0, 0.8333, 0.1662], ["Si", 0.0, 0.3333, 0.1662], ["C", 1.0, 0.5, 0.18], ["C", 0.1667, 0.8333, 0.18], ["C", 0.0, 0.0, 0.18], ["C", 0.1667, 0.3333, 0.18], ["C", 0.3333, 0.6667, 0.18], ["C", 0.3333, 0.1667, 0.18], ["C", 0.5, 0.5, 0.18], ["C", 0.6667, 0.8333, 0.18], ["C", 0.5, 1.0, 0.18], ["C", 0.6667, 0.3333, 0.18], ["C", 0.8333, 0.6667, 0.18], ["C", 0.8333, 0.1667, 0.18], ["Si", 1.0, 0.5, 0.2216], ["Si", 0.1667, 0.8333, 0.2216], ["Si", 0.0, 0.0, 0.2216], ["Si", 0.1667, 0.3333, 0.2216], ["Si", 0.3333, 0.6667, 0.2216], ["Si", 0.3333, 0.1667, 0.2216], ["Si", 0.5, 0.5, 0.2216], ["Si", 0.6667, 0.8333, 0.2216], ["Si", 0.5, 1.0, 0.2216], ["Si", 0.6667, 0.3333, 0.2216], ["Si", 0.8333, 0.6667, 0.2216], ["Si", 0.8333, 0.1667, 0.2216], ["C", 0.1667, 0.6667, 0.2355], ["C", 0.3333, 0.0, 0.2355], ["C", 0.1667, 0.1667, 0.2355], ["C", 0.3333, 0.5, 0.2355], ["C", 0.5, 0.8333, 0.2355], ["C", 0.5, 0.3333, 0.2355], ["C", 0.6667, 0.6667, 0.2355], ["C", 0.8333, 0.0, 0.2355], ["C", 0.6667, 0.1667, 0.2355], ["C", 0.8333, 0.5, 0.2355], ["C", 0.0, 0.8333, 0.2355], ["C", 0.0, 0.3333, 0.2355], ["H", 0.1667, 0.6667, 0.259], ["H", 0.3333, 0.0, 0.259], ["H", 0.1667, 0.1667, 0.259], ["H", 0.3333, 0.5, 0.259], ["H", 0.5, 0.8333, 0.259], ["H", 0.5, 0.3333, 0.259], ["H", 0.6667, 0.6667, 0.259], ["H", 0.8333, 0.0, 0.259], ["H", 0.6667, 0.1667, 0.259], ["H", 0.8333, 0.5, 0.259], ["H", 0.0, 0.8333, 0.259], ["H", 0.0, 0.3333, 0.259], ["O", 0.7973, 0.1412, 0.6391], ["O", 0.3794, 0.3146, 0.7094], ["O", 0.944, 0.6679, 0.728], ["O", 0.1404, 0.3529, 0.6394], ["O", 0.304, 0.4704, 0.8528], ["O", 0.5552, 0.6327, 0.8127], ["Ti", 0.6576, 0.6592, 0.6613], ["Ti", 0.5081, 0.677, 0.9395], ["O", 0.4259, 0.8621, 0.7973], ["Ti", 0.4031, 0.4969, 0.7112], ["O", 0.9972, 0.2643, 0.6924], ["O", 0.0009, 0.0124, 0.9644], ["Ti", 0.9438, 0.4789, 0.8862], ["O", 0.9934, 0.2763, 0.7935], ["O", 0.156, 0.8455, 0.9634], ["O", 0.3536, 0.5045, 0.7494], ["O", 0.9977, 0.8157, 0.6805], ["Ti", 0.8211, 0.3386, 0.9429], ["O", 0.8315, 0.5721, 0.8188], ["Ti", 0.6576, 0.5083, 0.8968], ["O", 0.2609, 0.5012, 0.6911], ["O", 0.8462, 0.7847, 0.7887], ["O", 0.1413, 0.2138, 0.746], ["Ta", 0.4948, 0.9934, 0.9203], ["O", 0.0668, 0.5072, 0.8263], ["Ti", 0.3439, 0.3356, 0.9354], ["O", 0.8386, 0.3309, 0.8638], ["O", 0.9022, 0.4437, 0.6876], ["O", 0.6631, 0.8173, 0.6394], ["O", 0.7032, 0.0044, 0.8611], ["Ta", 0.4429, 0.4406, 0.8281], ["O", 0.1796, 0.2282, 0.915], ["O", 0.7184, 0.9972, 0.8033], ["O", 0.4925, 0.3582, 0.9106], ["O", 0.0049, 0.8719, 0.9108], ["O", 0.4335, 0.7627, 0.8544], ["O", 0.1556, 0.9564, 0.754], ["O", 0.2881, 0.8055, 0.7442], ["O", 0.2892, 0.9724, 0.6868], ["O", 0.6559, 0.1646, 0.6893], ["Ti", 0.1118, 0.3629, 0.8313], ["Ta", 0.5921, 0.3009, 0.7639], ["O", 0.1104, 0.0843, 0.6966], ["O", 0.9713, 0.4821, 0.9643], ["O", 0.0457, 0.6784, 0.7762], ["Ti", 0.5554, 0.9164, 0.8327], ["O", 0.892, 0.0647, 0.9085], ["Ta", 0.7949, 0.1583, 0.7803], ["O", 0.296, 0.0163, 0.8075], ["O", 0.404, 0.1497, 0.7503], ["O", 0.4871, 0.5067, 0.9634], ["O", 0.5162, 0.5176, 0.6395], ["O", 0.7893, 0.3511, 0.7814], ["Ti", 0.9435, 0.5227, 0.8009], ["Ti", 0.7446, 0.6867, 0.8222], ["O", 0.4858, 0.0015, 0.962], ["O", 0.5273, 0.3819, 0.7926], ["Ti", 0.9271, 0.0823, 0.7118], ["Ti", 0.9691, 0.8169, 0.8728], ["O", 0.3388, 0.1992, 0.9629], ["Ti", 0.1456, 0.997, 0.6633], ["O", 0.4898, 0.869, 0.6877], ["O", 0.5672, 0.6451, 0.6958], ["O", 0.8326, 0.6759, 0.6362], ["O", 0.1674, 0.3298, 0.964], ["O", 0.0864, 0.4743, 0.7481], ["O", 0.1439, 0.9124, 0.8554], ["Ta", 0.3405, 0.0588, 0.8507], ["O", 0.4863, 0.9826, 0.6394], ["O", 0.7957, 0.4503, 0.9145], ["O", 0.6781, 0.1397, 0.9125], ["O", 0.6713, 0.3375, 0.6426], ["O", 0.7857, 0.9817, 0.6879], ["O", 0.8449, 0.6837, 0.9646], ["O", 0.8293, 0.8213, 0.8501], ["O", 0.3706, 0.2434, 0.8463], ["O", 0.4709, 0.8103, 0.9123], ["O", 0.8978, 0.6254, 0.8754], ["Ta", 0.3625, 0.9613, 0.775], ["O", 0.9626, 0.3326, 0.9139], ["O", 0.1481, 0.6626, 0.6898], ["O", 0.6539, 0.8207, 0.9635], ["O", 0.5104, 0.0583, 0.8405], ["O", 0.1514, 0.5872, 0.8851], ["Ti", 0.2465, 0.1443, 0.7266], ["O", 0.5811, 0.1112, 0.7728], ["Ti", 0.0145, 0.202, 0.9331], ["Ti", 0.9964, 0.8472, 0.9488], ["O", 0.0048, 0.5173, 0.6389], ["O", 0.8511, 0.1854, 0.9636], ["O", 0.3606, 0.6723, 0.9638], ["O", 0.6579, 0.3766, 0.7275], ["O", 0.3003, 0.1407, 0.6398], ["Ti", 0.9368, 0.6424, 0.6683], ["O", 0.6037, 0.512, 0.8553], ["O", 0.3795, 0.0249, 0.8932], ["O", 0.0057, 0.2211, 0.8548], ["O", 0.8928, 0.9135, 0.7336], ["O", 0.1667, 0.8359, 0.6382], ["Ti", 0.6608, 0.0258, 0.6682], ["O", 0.6706, 0.3208, 0.9652], ["O", 0.009, 0.9967, 0.6379], ["O", 0.7436, 0.5554, 0.6813], ["O", 0.3663, 0.5292, 0.914], ["O", 0.8324, 0.1243, 0.7432], ["Ta", 0.0835, 0.4314, 0.671], ["Ti", 0.1806, 0.3762, 0.7656], ["Ti", 0.7072, 0.3557, 0.6846], ["O", 0.2583, 0.3727, 0.8025], ["Ta", 0.9587, 0.8159, 0.7551], ["O", 0.6554, 0.653, 0.9135], ["Ti", 0.3299, 0.6196, 0.8823], ["Ta", 0.3273, 0.8359, 0.6683], ["O", 0.315, 0.6831, 0.6398], ["Ti", 0.8355, 0.1537, 0.8804], ["Ta", 0.1113, 0.6482, 0.7341]]}, "structure_after_r2scan": {"lattice_angstrom": [[9.228, 5.328, 0.0], [-9.228, 5.328, 0.0], [0.0, 0.0, 45.444]], "sites_fractional": [["Si", 0.0004, 0.5014, 0.6029], ["Si", 0.168, 0.8328, 0.6014], ["Si", 0.9989, 0.9986, 0.602], ["Si", 0.1617, 0.3334, 0.6029], ["Si", 0.3314, 0.6683, 0.6037], ["Si", 0.3283, 0.1626, 0.6038], ["Si", 0.5008, 0.4993, 0.6032], ["Si", 0.6658, 0.8292, 0.6032], ["Si", 0.4977, 0.9974, 0.6029], ["Si", 0.6667, 0.3316, 0.6063], ["Si", 0.8347, 0.6668, 0.6011], ["Si", 0.8268, 0.1605, 0.6034], ["C", 0.1661, 0.6658, 0.5885], ["C", 0.3336, 0.9999, 0.5888], ["C", 0.1651, 0.1683, 0.5893], ["C", 0.3327, 0.5003, 0.5907], ["C", 0.4999, 0.8318, 0.5895], ["C", 0.4988, 0.3307, 0.5913], ["C", 0.6661, 0.6647, 0.5886], ["C", 0.8314, 0.997, 0.5893], ["C", 0.6634, 0.1657, 0.59], ["C", 0.8318, 0.4975, 0.5899], ["C", 0.0013, 0.8331, 0.5883], ["C", 0.9946, 0.3309, 0.5897], ["Si", 0.1666, 0.6665, 0.5474], ["Si", 0.3338, 0.0002, 0.5475], ["Si", 0.1665, 0.1672, 0.5478], ["Si", 0.3334, 0.5003, 0.5482], ["Si", 0.5, 0.833, 0.5479], ["Si", 0.5, 0.3325, 0.5486], ["Si", 0.6664, 0.6664, 0.5474], ["Si", 0.8328, 0.9994, 0.5477], ["Si", 0.6658, 0.1668, 0.5482], ["Si", 0.8327, 0.4987, 0.548], ["Si", 0.0004, 0.8332, 0.5472], ["Si", 0.9984, 0.3326, 0.5479], ["C", 0.1667, 0.5, 0.5339], ["C", 0.3333, 0.8333, 0.5339], ["C", 0.1667, 1.0, 0.5339], ["C", 0.3333, 0.3333, 0.5339], ["C", 0.5, 0.6667, 0.5339], ["C", 0.5, 0.1667, 0.5339], ["C", 0.6667, 0.5, 0.5339], ["C", 0.8333, 0.8333, 0.5339], ["C", 0.6667, 1.0, 0.5339], ["C", 0.8333, 0.3333, 0.5339], ["C", 0.0, 0.6667, 0.5339], ["C", 0.0, 0.1667, 0.5339], ["Si", 0.1667, 0.5, 0.4922], ["Si", 0.3333, 0.8333, 0.4922], ["Si", 0.1667, 1.0, 0.4922], ["Si", 0.3333, 0.3333, 0.4922], ["Si", 0.5, 0.6667, 0.4922], ["Si", 0.5, 0.1667, 0.4922], ["Si", 0.6667, 0.5, 0.4922], ["Si", 0.8333, 0.8333, 0.4922], ["Si", 0.6667, 1.0, 0.4922], ["Si", 0.8333, 0.3333, 0.4922], ["Si", 0.0, 0.6667, 0.4922], ["Si", 0.0, 0.1667, 0.4922], ["C", 0.1667, 0.6667, 0.4783], ["C", 0.3333, 0.0, 0.4783], ["C", 0.1667, 0.1667, 0.4783], ["C", 0.3333, 0.5, 0.4783], ["C", 0.5, 0.8333, 0.4783], ["C", 0.5, 0.3333, 0.4783], ["C", 0.6667, 0.6667, 0.4783], ["C", 0.8333, 0.0, 0.4783], ["C", 0.6667, 0.1667, 0.4783], ["C", 0.8333, 0.5, 0.4783], ["C", 0.0, 0.8333, 0.4783], ["C", 0.0, 0.3333, 0.4783], ["Si", 0.1667, 0.6667, 0.4368], ["Si", 0.3333, 0.0, 0.4368], ["Si", 0.1667, 0.1667, 0.4368], ["Si", 0.3333, 0.5, 0.4368], ["Si", 0.5, 0.8333, 0.4368], ["Si", 0.5, 0.3333, 0.4368], ["Si", 0.6667, 0.6667, 0.4368], ["Si", 0.8333, 0.0, 0.4368], ["Si", 0.6667, 0.1667, 0.4368], ["Si", 0.8333, 0.5, 0.4368], ["Si", 0.0, 0.8333, 0.4368], ["Si", 0.0, 0.3333, 0.4368], ["C", 1.0, 0.5, 0.4231], ["C", 0.1667, 0.8333, 0.4231], ["C", 0.0, 0.0, 0.4231], ["C", 0.1667, 0.3333, 0.4231], ["C", 0.3333, 0.6667, 0.4231], ["C", 0.3333, 0.1667, 0.4231], ["C", 0.5, 0.5, 0.4231], ["C", 0.6667, 0.8333, 0.4231], ["C", 0.5, 1.0, 0.4231], ["C", 0.6667, 0.3333, 0.4231], ["C", 0.8333, 0.6667, 0.4231], ["C", 0.8333, 0.1667, 0.4231], ["Si", 1.0, 0.5, 0.3814], ["Si", 0.1667, 0.8333, 0.3814], ["Si", 0.0, 0.0, 0.3814], ["Si", 0.1667, 0.3333, 0.3814], ["Si", 0.3333, 0.6667, 0.3814], ["Si", 0.3333, 0.1667, 0.3814], ["Si", 0.5, 0.5, 0.3814], ["Si", 0.6667, 0.8333, 0.3814], ["Si", 0.5, 1.0, 0.3814], ["Si", 0.6667, 0.3333, 0.3814], ["Si", 0.8333, 0.6667, 0.3814], ["Si", 0.8333, 0.1667, 0.3814], ["C", 0.1667, 0.6667, 0.3675], ["C", 0.3333, 0.0, 0.3675], ["C", 0.1667, 0.1667, 0.3675], ["C", 0.3333, 0.5, 0.3675], ["C", 0.5, 0.8333, 0.3675], ["C", 0.5, 0.3333, 0.3675], ["C", 0.6667, 0.6667, 0.3675], ["C", 0.8333, 0.0, 0.3675], ["C", 0.6667, 0.1667, 0.3675], ["C", 0.8333, 0.5, 0.3675], ["C", 0.0, 0.8333, 0.3675], ["C", 0.0, 0.3333, 0.3675], ["H", 0.1667, 0.6667, 0.344], ["H", 0.3333, 0.0, 0.344], ["H", 0.1667, 0.1667, 0.344], ["H", 0.3333, 0.5, 0.344], ["H", 0.5, 0.8333, 0.344], ["H", 0.5, 0.3333, 0.344], ["H", 0.6667, 0.6667, 0.344], ["H", 0.8333, 0.0, 0.344], ["H", 0.6667, 0.1667, 0.344], ["H", 0.8333, 0.5, 0.344], ["H", 0.0, 0.8333, 0.344], ["H", 0.0, 0.3333, 0.344], ["Si", 0.9983, 0.4985, 0.0], ["Si", 0.1677, 0.8353, 0.9997], ["Si", 0.002, 0.0051, 0.0012], ["Si", 0.1686, 0.3349, 0.0003], ["Si", 0.3384, 0.6665, 0.999], ["Si", 0.3346, 0.1708, 0.9994], ["Si", 0.4994, 0.5, 0.0004], ["Si", 0.6665, 0.8322, 0.9996], ["Si", 0.4995, 1.0, 0.9986], ["Si", 0.6675, 0.3321, 0.0007], ["Si", 0.8336, 0.6672, 0.0007], ["Si", 0.8366, 0.1685, 0.0001], ["C", 0.1686, 0.6672, 0.0119], ["C", 0.3346, 0.0023, 0.0126], ["C", 0.1683, 0.1685, 0.0143], ["C", 0.334, 0.5003, 0.0143], ["C", 0.5012, 0.8355, 0.0133], ["C", 0.502, 0.3346, 0.0136], ["C", 0.6668, 0.6664, 0.0138], ["C", 0.833, 0.0003, 0.0134], ["C", 0.6669, 0.1646, 0.0134], ["C", 0.8334, 0.5007, 0.0141], ["C", 0.0012, 0.8359, 0.014], ["C", 0.0018, 0.3346, 0.0142], ["Si", 0.1672, 0.6665, 0.0546], ["Si", 0.3336, 0.0005, 0.0548], ["Si", 0.1671, 0.1669, 0.0555], ["Si", 0.3332, 0.5, 0.0554], ["Si", 0.5002, 0.8339, 0.0549], ["Si", 0.5003, 0.3336, 0.0553], ["Si", 0.6664, 0.6663, 0.0553], ["Si", 0.8328, 0.9999, 0.0553], ["Si", 0.6664, 0.1656, 0.0551], ["Si", 0.8331, 0.5, 0.0554], ["Si", 0.0003, 0.834, 0.0555], ["Si", 0.0004, 0.3336, 0.0554], ["C", 0.1667, 0.5, 0.0691], ["C", 0.3333, 0.8333, 0.0691], ["C", 0.1667, 1.0, 0.0691], ["C", 0.3333, 0.3333, 0.0691], ["C", 0.5, 0.6667, 0.0691], ["C", 0.5, 0.1667, 0.0691], ["C", 0.6667, 0.5, 0.0691], ["C", 0.8333, 0.8333, 0.0691], ["C", 0.6667, 1.0, 0.0691], ["C", 0.8333, 0.3333, 0.0691], ["C", 0.0, 0.6667, 0.0691], ["C", 0.0, 0.1667, 0.0691], ["Si", 0.1667, 0.5, 0.1108], ["Si", 0.3333, 0.8333, 0.1108], ["Si", 0.1667, 1.0, 0.1108], ["Si", 0.3333, 0.3333, 0.1108], ["Si", 0.5, 0.6667, 0.1108], ["Si", 0.5, 0.1667, 0.1108], ["Si", 0.6667, 0.5, 0.1108], ["Si", 0.8333, 0.8333, 0.1108], ["Si", 0.6667, 1.0, 0.1108], ["Si", 0.8333, 0.3333, 0.1108], ["Si", 0.0, 0.6667, 0.1108], ["Si", 0.0, 0.1667, 0.1108], ["C", 0.1667, 0.6667, 0.1247], ["C", 0.3333, 0.0, 0.1247], ["C", 0.1667, 0.1667, 0.1247], ["C", 0.3333, 0.5, 0.1247], ["C", 0.5, 0.8333, 0.1247], ["C", 0.5, 0.3333, 0.1247], ["C", 0.6667, 0.6667, 0.1247], ["C", 0.8333, 0.0, 0.1247], ["C", 0.6667, 0.1667, 0.1247], ["C", 0.8333, 0.5, 0.1247], ["C", 0.0, 0.8333, 0.1247], ["C", 0.0, 0.3333, 0.1247], ["Si", 0.1667, 0.6667, 0.1662], ["Si", 0.3333, 0.0, 0.1662], ["Si", 0.1667, 0.1667, 0.1662], ["Si", 0.3333, 0.5, 0.1662], ["Si", 0.5, 0.8333, 0.1662], ["Si", 0.5, 0.3333, 0.1662], ["Si", 0.6667, 0.6667, 0.1662], ["Si", 0.8333, 0.0, 0.1662], ["Si", 0.6667, 0.1667, 0.1662], ["Si", 0.8333, 0.5, 0.1662], ["Si", 0.0, 0.8333, 0.1662], ["Si", 0.0, 0.3333, 0.1662], ["C", 1.0, 0.5, 0.18], ["C", 0.1667, 0.8333, 0.18], ["C", 0.0, 0.0, 0.18], ["C", 0.1667, 0.3333, 0.18], ["C", 0.3333, 0.6667, 0.18], ["C", 0.3333, 0.1667, 0.18], ["C", 0.5, 0.5, 0.18], ["C", 0.6667, 0.8333, 0.18], ["C", 0.5, 1.0, 0.18], ["C", 0.6667, 0.3333, 0.18], ["C", 0.8333, 0.6667, 0.18], ["C", 0.8333, 0.1667, 0.18], ["Si", 1.0, 0.5, 0.2216], ["Si", 0.1667, 0.8333, 0.2216], ["Si", 0.0, 0.0, 0.2216], ["Si", 0.1667, 0.3333, 0.2216], ["Si", 0.3333, 0.6667, 0.2216], ["Si", 0.3333, 0.1667, 0.2216], ["Si", 0.5, 0.5, 0.2216], ["Si", 0.6667, 0.8333, 0.2216], ["Si", 0.5, 1.0, 0.2216], ["Si", 0.6667, 0.3333, 0.2216], ["Si", 0.8333, 0.6667, 0.2216], ["Si", 0.8333, 0.1667, 0.2216], ["C", 0.1667, 0.6667, 0.2355], ["C", 0.3333, 0.0, 0.2355], ["C", 0.1667, 0.1667, 0.2355], ["C", 0.3333, 0.5, 0.2355], ["C", 0.5, 0.8333, 0.2355], ["C", 0.5, 0.3333, 0.2355], ["C", 0.6667, 0.6667, 0.2355], ["C", 0.8333, 0.0, 0.2355], ["C", 0.6667, 0.1667, 0.2355], ["C", 0.8333, 0.5, 0.2355], ["C", 0.0, 0.8333, 0.2355], ["C", 0.0, 0.3333, 0.2355], ["H", 0.1667, 0.6667, 0.259], ["H", 0.3333, 0.0, 0.259], ["H", 0.1667, 0.1667, 0.259], ["H", 0.3333, 0.5, 0.259], ["H", 0.5, 0.8333, 0.259], ["H", 0.5, 0.3333, 0.259], ["H", 0.6667, 0.6667, 0.259], ["H", 0.8333, 0.0, 0.259], ["H", 0.6667, 0.1667, 0.259], ["H", 0.8333, 0.5, 0.259], ["H", 0.0, 0.8333, 0.259], ["H", 0.0, 0.3333, 0.259], ["O", 0.8032, 0.1384, 0.6389], ["O", 0.4103, 0.2889, 0.704], ["O", 0.9648, 0.6404, 0.7249], ["O", 0.1459, 0.3455, 0.6387], ["O", 0.3235, 0.4462, 0.8512], ["O", 0.5855, 0.6086, 0.8113], ["Ti", 0.6632, 0.6545, 0.6607], ["Ti", 0.5145, 0.6727, 0.9402], ["O", 0.4583, 0.8378, 0.7964], ["Ti", 0.4143, 0.4658, 0.7083], ["O", 0.0027, 0.2512, 0.6912], ["O", 0.0027, 0.0091, 0.9642], ["Ti", 0.9596, 0.4609, 0.8854], ["O", 0.0209, 0.2479, 0.7924], ["O", 0.1555, 0.8419, 0.9634], ["O", 0.3812, 0.4742, 0.7467], ["O", 0.0115, 0.8084, 0.6803], ["Ti", 0.8283, 0.3348, 0.9433], ["O", 0.8484, 0.5545, 0.8169], ["Ti", 0.656, 0.4877, 0.8992], ["O", 0.2681, 0.4785, 0.6908], ["O", 0.8832, 0.7799, 0.7843], ["O", 0.1776, 0.188, 0.7437], ["Ta", 0.507, 0.9846, 0.9202], ["O", 0.0878, 0.4832, 0.8235], ["Ti", 0.3469, 0.3284, 0.9371], ["O", 0.8553, 0.3144, 0.8626], ["O", 0.9071, 0.4285, 0.6867], ["O", 0.6639, 0.8143, 0.6395], ["O", 0.7283, 0.9885, 0.8605], ["Ta", 0.4688, 0.4172, 0.8275], ["O", 0.1828, 0.2186, 0.9161], ["O", 0.7464, 0.9741, 0.803], ["O", 0.4941, 0.3397, 0.9136], ["O", 0.0109, 0.8563, 0.9097], ["O", 0.4629, 0.7384, 0.8542], ["O", 0.1751, 0.9289, 0.7476], ["O", 0.3149, 0.7768, 0.744], ["O", 0.3004, 0.977, 0.6891], ["O", 0.6624, 0.1539, 0.6893], ["Ti", 0.1338, 0.3397, 0.8296], ["Ta", 0.614, 0.2765, 0.7637], ["O", 0.1261, 0.0818, 0.6939], ["O", 0.975, 0.4793, 0.9642], ["O", 0.0632, 0.6498, 0.7737], ["Ti", 0.5825, 0.8932, 0.8327], ["O", 0.9003, 0.053, 0.9095], ["Ta", 0.8218, 0.1347, 0.78], ["O", 0.3172, 0.9828, 0.8048], ["O", 0.4296, 0.1254, 0.7487], ["O", 0.4896, 0.5007, 0.964], ["O", 0.5195, 0.5131, 0.6396], ["O", 0.8141, 0.3262, 0.7814], ["Ti", 0.9619, 0.5007, 0.7998], ["Ti", 0.7808, 0.684, 0.8167], ["O", 0.4917, 0.9979, 0.9618], ["O", 0.5508, 0.3544, 0.7932], ["Ti", 0.9447, 0.0682, 0.7093], ["Ti", 0.9893, 0.801, 0.8715], ["O", 0.3384, 0.192, 0.9638], ["Ti", 0.1467, 0.9919, 0.6607], ["O", 0.4942, 0.8608, 0.6871], ["O", 0.5722, 0.6299, 0.6955], ["O", 0.8358, 0.671, 0.6372], ["O", 0.1709, 0.3266, 0.9644], ["O", 0.1143, 0.4482, 0.7465], ["O", 0.1624, 0.8912, 0.8532], ["Ta", 0.3587, 0.0328, 0.8489], ["O", 0.4904, 0.9806, 0.6396], ["O", 0.8051, 0.4397, 0.9125], ["O", 0.6891, 0.1285, 0.9115], ["O", 0.6748, 0.3319, 0.6425], ["O", 0.7936, 0.9722, 0.6868], ["O", 0.8473, 0.6818, 0.9645], ["O", 0.8518, 0.8026, 0.8475], ["O", 0.3876, 0.2157, 0.8438], ["O", 0.4883, 0.8045, 0.9126], ["O", 0.9359, 0.6166, 0.873], ["Ta", 0.3953, 0.9348, 0.7737], ["O", 0.9723, 0.3232, 0.9144], ["O", 0.1649, 0.6522, 0.6894], ["O", 0.6581, 0.8154, 0.9637], ["O", 0.5277, 0.0283, 0.8397], ["O", 0.1668, 0.5603, 0.8815], ["Ti", 0.2851, 0.1102, 0.7191], ["O", 0.6088, 0.0878, 0.7718], ["Ti", 0.0205, 0.1918, 0.9347], ["Ti", 0.9979, 0.8428, 0.9482], ["O", 0.012, 0.5152, 0.6392], ["O", 0.8523, 0.181, 0.9638], ["O", 0.3644, 0.6664, 0.9637], ["O", 0.6785, 0.3669, 0.7287], ["O", 0.3027, 0.1374, 0.6392], ["Ti", 0.9416, 0.6306, 0.67], ["O", 0.6065, 0.4789, 0.8583], ["O", 0.3926, 0.0099, 0.8916], ["O", 0.0262, 0.207, 0.8549], ["O", 0.9068, 0.8894, 0.7278], ["O", 0.1788, 0.8387, 0.638], ["Ti", 0.6695, 0.0179, 0.6674], ["O", 0.6777, 0.3208, 0.9648], ["O", 0.007, 0.9912, 0.6377], ["O", 0.7495, 0.5461, 0.6821], ["O", 0.3725, 0.5159, 0.9142], ["O", 0.8598, 0.1033, 0.7428], ["Ta", 0.0918, 0.421, 0.6707], ["Ti", 0.208, 0.341, 0.7637], ["Ti", 0.7119, 0.3446, 0.6843], ["O", 0.2847, 0.348, 0.8015], ["Ta", 0.9801, 0.7978, 0.7486], ["O", 0.6574, 0.6378, 0.9145], ["Ti", 0.3444, 0.5907, 0.88], ["Ta", 0.3333, 0.8308, 0.6679], ["O", 0.3217, 0.6822, 0.6397], ["Ti", 0.8533, 0.1412, 0.8802], ["Ta", 0.1347, 0.6221, 0.7345]]}, "definitions": "The barrier for holes is the channel's valence edge less the insulator's, and that for electrons is the insulator's conduction edge less the channel's. By our own rule, the glass's valence edge passes over one filled level for every 20 anions, which in oxides usually puts it 0.2 to 0.7 eV under the highest, and with nitrogen can put it further. Its conduction edge passes over up to as many empty levels that are spread over fewer than ten atoms.", "run_times": ["r²SCAN and HSE06 on the channel's crystal (8 atoms): 8 s on 16 vCPUs (Intel Xeon).", "melt, quench and vibrations of the glass with PET-MAD, 6 runs (104 atoms): 1,724 to 2,009 s each on 4 vCPUs (AMD EPYC).", "r²SCAN relaxation of the glass in the DFT code, 6 runs (104 atoms): 278 to 1,046 s each on 16 vCPUs (AMD EPYC, Intel Xeon).", "levels of the glass in the DFT code, once with HSE06 and twice with dielectric-dependent PBE0, 6 runs (104 atoms): 408 to 972 s each on 16 vCPUs (AMD EPYC, Intel Xeon).", "melt and quench of the insulator on the channel with PET-MAD, 10 runs (284 atoms): 1,342 to 14,908 s each on 16 vCPUs (AMD EPYC).", "r²SCAN relaxation of the stack in the DFT code, 10 runs (380 atoms): 251 to 681 s each on 16 vCPUs (AMD EPYC, Intel Xeon)."]}